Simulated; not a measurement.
{"material": "amorphous Al₁O₁.₂₉N₀.₁₄ on monolayer WSe₂", "family": "amorphous insulators on monolayer channels", "design": {"channel": "WSe2", "host": "Al", "guest": null, "share": 0.5, "nitrogen": 0.1}, "what": "one periodic stack of amorphous Al₁O₁.₂₉N₀.₁₄ and monolayer WSe₂, with two interfaces", "formula": "Al61W12H8N9O82Se24", "method": "A stack is periodic, with one perfect trigonal prismatic sheet of 12 formula units between the two faces of a film of the insulator. The film was melted and quenched alone by the learned potential PET-MAD, with every mass set to 25 u, and four hydrogens on each face, which extra anions balance (two H₂O in an oxide). Restraints kept it within 21 Å, the anions apart, and each hydrogen on an anion near its face. That potential, with D3's dispersion, laid the sheet on the film and set the stack's height. Then r²SCAN+rVV10 relaxed its atoms for up to about eight steps at Γ, and r²SCAN at one other k-point lined up the sheet and the film's middle by the potentials at their atoms. The insulator's edges are medians over 6 cells of the glass alone, which PET-MAD quenched and r²SCAN relaxed. They are from PBE0 with 1/ε∞ of exact exchange, in one snapshot of PET-MAD's zero-point and 300 K vibrations. The sheet is cut from the 2H crystal, as r²SCAN+rVV10 relaxes that. Its edges are the free sheet's in HSE06, each moved as spin–orbit coupling moves r²SCAN's. The code is our DFT code, but for the crystal, the spin–orbit shifts and the glass's ε∞, which are VASP's.", "check_against_measurements": {"summary": "This method failed its check, against 20 barriers for holes by photoemission on MoS₂ and WS₂ of one or more layers. A change of insulator was 1.31 eV off (root mean square), where 0.5 was allowed and predicting no change gives 1.28. The values were 1.0 eV off, and the worst, one each of TiO₂ and ZnO, 2.5 eV. Three changes of channel on silica were 0.95 eV off, against 0.57. Six conduction edges by internal photoemission were from 0.4 eV too low to 1.4 eV too high. These figures are from before hydrogen was tethered to the anions in the melt. The channel's gap, which the barrier for electrons subtracts, is unchecked, as are the density, the permittivity and the bonds.", "properties": {}}, "caveats": ["The barriers rest on the dipoles of the film's faces, which the potential and the assumed amount of hydrogen set, and the standard errors leave that out. The potential feels no long-range field, and nothing keeps a film unpolarised. So a stack's barriers are for the film's middle, between faces whose own can differ by 2 eV. An insulator that is grown on a sheet may meet it quite differently, and its screening of the sheet's gap isn't included.", "A stack has a gap if r²SCAN gives it over 0.3 eV at its one k-point. The others are averaged in, and the mean is unsound if they are the majority.", "By our own rule, a cell is partly crystallised if its cations' strongest Bragg peak is over half a perfect crystal's. Glassy ones have 0.15 to 0.4 of it, and some lie between.", "The hybrid's gaps of these glasses can miss those of real films by about 2 eV either way. Silica's is 9.9 eV against a measured 8.9 (Afanas'ev and Stesmans, 2000).", "The quick quench leaves defects in some films, such as molecules of water, or silicon with under four anions."], "this_stack": {"electron_barrier_ev": 1.746, "hole_barrier_ev": 2.969, "r2scan_gap_at_one_k_point_ev": 2.153}, "mean_of_all_stacks": {"electron_barrier_ev": 1.203, "hole_barrier_ev": 3.514, "percent_with_a_gap": 100.0}, "partly_crystallised": false, "strongest_bragg_peak_of_the_cations": 0.315, "closest_pair_across_without_hydrogen": {"atoms": "Se–Al", "angstrom": 2.78}, "hydrogens_on_no_anion": 0, "quench_ps": 13.8, "structure_from_learned_potential": {"lattice_angstrom": [[11.424, 0.0, 0.0], [-5.712, 9.894, 0.0], [0.0, 0.0, 25.361]], "sites_fractional": [["W", 0.1644, 0.6707, 0.0594], ["Se", 0.8308, 0.3361, 0.9936], ["Se", 0.8296, 0.3385, 0.1239], ["W", 0.3306, 0.0035, 0.0597], ["Se", 0.9981, 0.6709, 0.9935], ["Se", 0.9968, 0.67, 0.1245], ["W", 0.1664, 0.1703, 0.0601], ["Se", 0.8302, 0.8368, 0.9935], ["Se", 0.8309, 0.8374, 0.125], ["W", 0.3315, 0.5035, 0.0605], ["Se", 0.0012, 0.1719, 0.9952], ["Se", 0.998, 0.1694, 0.1245], ["W", 0.4961, 0.8354, 0.0599], ["Se", 0.165, 0.5032, 0.9945], ["Se", 0.1626, 0.5031, 0.1254], ["W", 0.4975, 0.3369, 0.0598], ["Se", 0.1646, 0.0039, 0.9938], ["Se", 0.1637, 0.0025, 0.1255], ["W", 0.6638, 0.6699, 0.0595], ["Se", 0.3315, 0.3378, 0.9943], ["Se", 0.3314, 0.3365, 0.126], ["W", 0.8322, 0.0036, 0.0591], ["Se", 0.4966, 0.6692, 0.9944], ["Se", 0.4982, 0.6705, 0.1258], ["W", 0.6634, 0.1718, 0.0594], ["Se", 0.3314, 0.8369, 0.994], ["Se", 0.3305, 0.8369, 0.1254], ["W", 0.8301, 0.5039, 0.0586], ["Se", 0.4971, 0.1703, 0.9938], ["Se", 0.4972, 0.1702, 0.1254], ["W", 0.9974, 0.8372, 0.0592], ["Se", 0.6629, 0.5033, 0.9935], ["Se", 0.6647, 0.5035, 0.125], ["W", 0.9972, 0.3368, 0.0598], ["Se", 0.6626, 0.0035, 0.9952], ["Se", 0.6653, 0.005, 0.1247], ["O", 0.71, 0.1184, 0.6553], ["Al", 0.1141, 0.2225, 0.6374], ["Al", 0.0011, 0.361, 0.2674], ["Al", 0.6799, 0.0034, 0.8848], ["Al", 0.8271, 0.9068, 0.3859], ["Al", 0.167, 0.6174, 0.6073], ["O", 0.3186, 0.5476, 0.7295], ["Al", 0.0292, 0.6626, 0.2813], ["O", 0.706, 0.7359, 0.5251], ["O", 0.8048, 0.0024, 0.5351], ["Al", 0.5364, 0.3554, 0.3061], ["Al", 0.2621, 0.9088, 0.4346], ["O", 0.9116, 0.8355, 0.3472], ["Al", 0.0609, 0.3859, 0.4685], ["O", 0.5659, 0.2721, 0.647], ["Al", 0.8515, 0.0596, 0.4641], ["Al", 0.1371, 0.4628, 0.723], ["O", 0.138, 0.3623, 0.2962], ["O", 0.5442, 0.7314, 0.7835], ["O", 0.8542, 0.5815, 0.6637], ["O", 0.3103, 0.9936, 0.4923], ["O", 0.0098, 0.516, 0.4627], ["O", 0.5483, 0.4298, 0.4819], ["Al", 0.9252, 0.4705, 0.8229], ["Al", 0.5875, 0.9491, 0.6512], ["Al", 0.6544, 0.8473, 0.5514], ["Al", 0.9019, 0.8152, 0.7672], ["O", 0.6936, 0.0353, 0.2726], ["O", 0.3892, 0.8999, 0.3953], ["O", 0.8304, 0.0605, 0.7321], ["O", 0.6284, 0.1098, 0.371], ["Al", 0.0271, 0.2495, 0.3578], ["O", 0.8277, 0.3292, 0.7005], ["O", 0.237, 0.4945, 0.4765], ["O", 0.9584, 0.2192, 0.6184], ["O", 0.7792, 0.237, 0.5358], ["O", 0.2339, 0.7425, 0.5039], ["N", 0.033, 0.5332, 0.7616], ["O", 0.0532, 0.2783, 0.71], ["N", 0.4015, 0.3582, 0.2728], ["O", 0.3827, 0.5225, 0.3629], ["Al", 0.0534, 0.5903, 0.3981], ["Al", 0.3425, 0.6618, 0.5066], ["Al", 0.0487, 0.6512, 0.5074], ["O", 0.6011, 0.8317, 0.886], ["O", 0.785, 0.6146, 0.7654], ["O", 0.3761, 0.3136, 0.7444], ["Al", 0.3289, 0.9045, 0.5472], ["Al", 0.4069, 0.7336, 0.7477], ["Al", 0.1011, 0.9546, 0.6017], ["Al", 0.1347, 0.1672, 0.512], ["N", 0.0475, 0.0415, 0.6513], ["O", 0.2902, 0.0362, 0.7146], ["N", 0.6632, 0.2992, 0.3044], ["Al", 0.3084, 0.4361, 0.5858], ["Al", 0.8561, 0.899, 0.6438], ["O", 0.5643, 0.5059, 0.6758], ["O", 0.0567, 0.8043, 0.7591], ["O", 0.5657, 0.1871, 0.7483], ["O", 0.4333, 0.1815, 0.8228], ["Al", 0.8746, 0.2001, 0.6825], ["Al", 0.5716, 0.9519, 0.4027], ["O", 0.73, 0.4166, 0.4041], ["O", 0.4871, 0.785, 0.5385], ["O", 0.9151, 0.2619, 0.2147], ["O", 0.0863, 0.3937, 0.3995], ["O", 0.9038, 0.8098, 0.5957], ["Al", 0.7793, 0.4549, 0.3372], ["O", 0.6479, 0.6286, 0.4103], ["Al", 0.7973, 0.7097, 0.2966], ["O", 0.6403, 0.5939, 0.8604], ["Al", 0.5952, 0.2386, 0.3925], ["Al", 0.6004, 0.4615, 0.4158], ["O", 0.0595, 0.9958, 0.5344], ["O", 0.2803, 0.7744, 0.7137], ["N", 0.6444, 0.8527, 0.3682], ["O", 0.4788, 0.4962, 0.5749], ["Al", 0.4436, 0.2461, 0.4956], ["O", 0.165, 0.8067, 0.3132], ["O", 0.1942, 0.2647, 0.5697], ["O", 0.2795, 0.2127, 0.469], ["O", 0.9657, 0.3911, 0.8699], ["Al", 0.9701, 0.2465, 0.8628], ["O", 0.2568, 0.5536, 0.5721], ["O", 0.0536, 0.5381, 0.2473], ["O", 0.4668, 0.008, 0.6539], ["O", 0.2774, 0.377, 0.6525], ["O", 0.699, 0.7827, 0.2686], ["Al", 0.9996, 0.1353, 0.7593], ["Al", 0.6308, 0.1268, 0.5048], ["O", 0.7114, 0.5215, 0.5766], ["Al", 0.8851, 0.179, 0.5551], ["O", 0.509, 0.037, 0.5546], ["O", 0.0872, 0.5189, 0.664], ["Al", 0.2924, 0.3794, 0.3176], ["Al", 0.6999, 0.865, 0.7447], ["O", 0.2982, 0.7424, 0.8041], ["Al", 0.4621, 0.1266, 0.6029], ["O", 0.0932, 0.7632, 0.4158], ["Al", 0.2717, 0.5402, 0.4072], ["Al", 0.6063, 0.2126, 0.8169], ["O", 0.2125, 0.0098, 0.3901], ["O", 0.1097, 0.8483, 0.6563], ["O", 0.4339, 0.8012, 0.2973], ["Al", 0.8957, 0.8431, 0.5161], ["O", 0.9176, 0.7055, 0.2569], ["N", 0.7956, 0.7991, 0.7037], ["Al", 0.2865, 0.1902, 0.3983], ["N", 0.8591, 0.0909, 0.8934], ["Al", 0.2874, 0.8938, 0.6635], ["O", 0.7908, 0.8493, 0.8062], ["O", 0.282, 0.0099, 0.5941], ["Al", 0.8844, 0.6379, 0.5917], ["O", 0.8964, 0.2744, 0.3221], ["O", 0.1871, 0.2393, 0.363], ["Al", 0.0791, 0.8611, 0.3618], ["Al", 0.7166, 0.1728, 0.3095], ["O", 0.9346, 0.7096, 0.5136], ["O", 0.67, 0.0243, 0.4606], ["O", 0.0177, 0.5978, 0.5753], ["O", 0.9546, 0.5614, 0.3399], ["N", 0.4687, 0.2992, 0.3787], ["Al", 0.3945, 0.4442, 0.7062], ["Al", 0.6494, 0.2155, 0.6878], ["N", 0.0004, 0.216, 0.4946], ["Al", 0.312, 0.7925, 0.3382], ["O", 0.0329, 0.0027, 0.7595], ["Al", 0.1533, 0.7235, 0.7634], ["Al", 0.5587, 0.4072, 0.6124], ["Al", 0.7344, 0.6167, 0.6992], ["Al", 0.5332, 0.6754, 0.3929], ["O", 0.9153, 0.6135, 0.8532], ["Al", 0.7386, 0.5452, 0.8283], ["O", 0.2129, 0.6363, 0.3714], ["Al", 0.6092, 0.8732, 0.2971], ["O", 0.4238, 0.6905, 0.4381], ["O", 0.0623, 0.2416, 0.8122], ["O", 0.9055, 0.0903, 0.39], ["O", 0.5531, 0.1949, 0.4623], ["O", 0.7353, 0.3859, 0.8214], ["Al", 0.617, 0.5594, 0.5299], ["Al", 0.6352, 0.738, 0.8413], ["Al", 0.9378, 0.5053, 0.6964], ["O", 0.4681, 0.2615, 0.5636], ["O", 0.8717, 0.9108, 0.4533], ["O", 0.6925, 0.8865, 0.6202], ["O", 0.5535, 0.8577, 0.7093], ["Al", 0.4014, 0.1794, 0.7504], ["O", 0.6288, 0.102, 0.8536], ["O", 0.6909, 0.5409, 0.317], ["O", 0.2824, 0.7912, 0.6058], ["Al", 0.1128, 0.96, 0.7086], ["H", 0.845, 0.171, 0.2239], ["H", 0.3906, 0.3596, 0.2333], ["H", 0.7141, 0.7947, 0.2308], ["H", 0.0787, 0.5509, 0.2101], ["H", 0.3088, 0.7236, 0.8401], ["H", 0.8944, 0.0253, 0.8946], ["H", 0.3956, 0.2186, 0.8468], ["H", 0.9319, 0.6246, 0.8908]]}, "structure_after_r2scan": {"lattice_angstrom": [[11.424, 0.0, 0.0], [-5.712, 9.894, 0.0], [0.0, 0.0, 25.361]], "sites_fractional": [["W", 0.1705, 0.6813, 0.057], ["Se", 0.8361, 0.3468, 0.9906], ["Se", 0.8355, 0.3495, 0.1225], ["W", 0.3367, 0.0134, 0.0573], ["Se", 0.0037, 0.6815, 0.9912], ["Se", 0.0027, 0.6806, 0.1223], ["W", 0.1721, 0.1811, 0.0579], ["Se", 0.836, 0.8474, 0.9908], ["Se", 0.8364, 0.848, 0.1229], ["W", 0.3371, 0.5141, 0.0582], ["Se", 0.0075, 0.1827, 0.9922], ["Se", 0.0046, 0.1802, 0.1227], ["W", 0.5018, 0.8457, 0.0575], ["Se", 0.1705, 0.5135, 0.9918], ["Se", 0.168, 0.5135, 0.1233], ["W", 0.5038, 0.3478, 0.0575], ["Se", 0.1708, 0.0147, 0.9913], ["Se", 0.17, 0.013, 0.1234], ["W", 0.6694, 0.6807, 0.057], ["Se", 0.3374, 0.3485, 0.9918], ["Se", 0.3377, 0.3474, 0.1237], ["W", 0.8383, 0.0149, 0.0567], ["Se", 0.5015, 0.679, 0.9916], ["Se", 0.5041, 0.6811, 0.1238], ["W", 0.6698, 0.1826, 0.0572], ["Se", 0.337, 0.8472, 0.9911], ["Se", 0.3362, 0.8468, 0.1235], ["W", 0.8357, 0.5138, 0.0564], ["Se", 0.5027, 0.1811, 0.9913], ["Se", 0.5031, 0.1807, 0.1234], ["W", 0.0031, 0.8481, 0.057], ["Se", 0.6689, 0.5141, 0.9909], ["Se", 0.6709, 0.5147, 0.1231], ["W", 0.002, 0.3467, 0.0574], ["Se", 0.6682, 0.014, 0.9925], ["Se", 0.6709, 0.0149, 0.1226], ["O", 0.7089, 0.1163, 0.6563], ["Al", 0.1121, 0.2198, 0.6383], ["Al", 0.9996, 0.3577, 0.2674], ["Al", 0.6813, 0.0013, 0.8834], ["Al", 0.8254, 0.9035, 0.3864], ["Al", 0.1655, 0.6151, 0.608], ["O", 0.3179, 0.5464, 0.73], ["Al", 0.0286, 0.6604, 0.2812], ["O", 0.7047, 0.7338, 0.5262], ["O", 0.803, 0.9994, 0.5358], ["Al", 0.5345, 0.3533, 0.3063], ["Al", 0.2603, 0.906, 0.4351], ["O", 0.91, 0.8323, 0.3473], ["Al", 0.058, 0.3825, 0.4688], ["O", 0.5655, 0.2702, 0.6475], ["Al", 0.85, 0.0567, 0.4645], ["Al", 0.1361, 0.4611, 0.7237], ["O", 0.1355, 0.3579, 0.2963], ["O", 0.5429, 0.728, 0.7843], ["O", 0.8526, 0.579, 0.6646], ["O", 0.3078, 0.9891, 0.4931], ["O", 0.0069, 0.5132, 0.463], ["O", 0.5474, 0.4282, 0.4823], ["Al", 0.9251, 0.4683, 0.8238], ["Al", 0.5859, 0.9471, 0.6524], ["Al", 0.6524, 0.8449, 0.5524], ["Al", 0.9006, 0.8123, 0.7683], ["O", 0.6908, 0.0315, 0.2729], ["O", 0.3875, 0.8969, 0.3959], ["O", 0.8301, 0.0592, 0.7333], ["O", 0.6273, 0.1076, 0.3713], ["Al", 0.0254, 0.2466, 0.358], ["O", 0.8261, 0.3268, 0.702], ["O", 0.234, 0.4919, 0.477], ["O", 0.9569, 0.2172, 0.6189], ["O", 0.7785, 0.2346, 0.5357], ["O", 0.2311, 0.7384, 0.5048], ["N", 0.0328, 0.5313, 0.7625], ["O", 0.0516, 0.2771, 0.7105], ["N", 0.3985, 0.3545, 0.273], ["O", 0.3799, 0.5195, 0.3633], ["Al", 0.0505, 0.5872, 0.3983], ["Al", 0.3404, 0.6589, 0.5072], ["Al", 0.0461, 0.6483, 0.5079], ["O", 0.5998, 0.8297, 0.8866], ["O", 0.7834, 0.6114, 0.7664], ["O", 0.3756, 0.3127, 0.7454], ["Al", 0.3278, 0.9011, 0.5478], ["Al", 0.4061, 0.7321, 0.7487], ["Al", 0.0999, 0.9527, 0.6026], ["Al", 0.1337, 0.165, 0.5127], ["N", 0.0458, 0.039, 0.6525], ["O", 0.2885, 0.0351, 0.7158], ["N", 0.6591, 0.2948, 0.3049], ["Al", 0.3071, 0.4333, 0.5868], ["Al", 0.8549, 0.8964, 0.645], ["O", 0.5629, 0.5034, 0.6765], ["O", 0.0558, 0.802, 0.7602], ["O", 0.5641, 0.1866, 0.7493], ["O", 0.4323, 0.1808, 0.8241], ["Al", 0.8735, 0.198, 0.6833], ["Al", 0.5704, 0.9501, 0.403], ["O", 0.728, 0.4138, 0.4039], ["O", 0.4851, 0.7825, 0.5389], ["O", 0.9133, 0.2613, 0.2142], ["O", 0.0836, 0.3905, 0.3998], ["O", 0.9026, 0.8073, 0.5967], ["Al", 0.777, 0.4514, 0.3369], ["O", 0.6465, 0.6263, 0.4101], ["Al", 0.7957, 0.7065, 0.2962], ["O", 0.638, 0.5899, 0.8613], ["Al", 0.5931, 0.2359, 0.3925], ["Al", 0.599, 0.4593, 0.416], ["O", 0.0575, 0.9937, 0.5354], ["O", 0.2793, 0.7724, 0.7144], ["N", 0.6429, 0.8506, 0.3687], ["O", 0.4774, 0.4938, 0.5756], ["Al", 0.4431, 0.245, 0.4962], ["O", 0.1635, 0.8041, 0.3136], ["O", 0.1927, 0.2623, 0.5705], ["O", 0.2786, 0.2104, 0.4696], ["O", 0.9676, 0.3892, 0.8702], ["Al", 0.9724, 0.2451, 0.8622], ["O", 0.2553, 0.5508, 0.573], ["O", 0.0535, 0.5357, 0.2477], ["O", 0.4656, 0.0065, 0.6549], ["O", 0.2765, 0.3738, 0.6534], ["O", 0.697, 0.7793, 0.2687], ["Al", 0.9999, 0.1338, 0.7598], ["Al", 0.6293, 0.1248, 0.505], ["O", 0.71, 0.519, 0.5771], ["Al", 0.8834, 0.176, 0.5557], ["O", 0.5082, 0.0356, 0.5551], ["O", 0.0855, 0.5168, 0.6648], ["Al", 0.29, 0.3764, 0.318], ["Al", 0.6987, 0.8621, 0.7461], ["O", 0.2977, 0.7413, 0.8051], ["Al", 0.4609, 0.1244, 0.6036], ["O", 0.0916, 0.7607, 0.4158], ["Al", 0.2693, 0.5374, 0.4078], ["Al", 0.6048, 0.2111, 0.818], ["O", 0.211, 0.0071, 0.3906], ["O", 0.1087, 0.8464, 0.6573], ["O", 0.4315, 0.7972, 0.2979], ["Al", 0.8939, 0.841, 0.517], ["O", 0.9165, 0.7027, 0.2568], ["N", 0.7942, 0.7964, 0.7049], ["Al", 0.2852, 0.188, 0.3988], ["N", 0.8608, 0.0873, 0.8914], ["Al", 0.2861, 0.8918, 0.6642], ["O", 0.789, 0.8454, 0.8074], ["O", 0.2807, 0.0073, 0.5951], ["Al", 0.883, 0.6357, 0.5926], ["O", 0.8943, 0.271, 0.3221], ["O", 0.1854, 0.2367, 0.3636], ["Al", 0.0778, 0.8588, 0.362], ["Al", 0.7144, 0.1698, 0.3093], ["O", 0.9333, 0.7078, 0.5139], ["O", 0.6691, 0.0226, 0.4608], ["O", 0.0166, 0.5965, 0.576], ["O", 0.9528, 0.5585, 0.3397], ["N", 0.4674, 0.2974, 0.3791], ["Al", 0.3935, 0.4427, 0.7071], ["Al", 0.6479, 0.213, 0.6888], ["N", 0.9987, 0.2126, 0.4949], ["Al", 0.3099, 0.7894, 0.3388], ["O", 0.0311, 0.9998, 0.7606], ["Al", 0.1527, 0.7215, 0.7643], ["Al", 0.5575, 0.4047, 0.6131], ["Al", 0.7329, 0.6142, 0.7002], ["Al", 0.5312, 0.6727, 0.3932], ["O", 0.9149, 0.6116, 0.8536], ["Al", 0.7378, 0.5427, 0.8294], ["O", 0.2107, 0.6338, 0.3722], ["Al", 0.6067, 0.8693, 0.2973], ["O", 0.4218, 0.6872, 0.4385], ["O", 0.0669, 0.2419, 0.8121], ["O", 0.9042, 0.0871, 0.3902], ["O", 0.5516, 0.1927, 0.4626], ["O", 0.7352, 0.3837, 0.8226], ["Al", 0.6159, 0.5574, 0.5305], ["Al", 0.633, 0.7341, 0.8424], ["Al", 0.9361, 0.5028, 0.6975], ["O", 0.4663, 0.2591, 0.5643], ["O", 0.8695, 0.9077, 0.4539], ["O", 0.6907, 0.8844, 0.6213], ["O", 0.5528, 0.8567, 0.7108], ["Al", 0.3996, 0.1777, 0.7518], ["O", 0.6279, 0.0995, 0.8537], ["O", 0.6891, 0.5376, 0.3163], ["O", 0.2815, 0.7888, 0.6067], ["Al", 0.1108, 0.9575, 0.7095], ["H", 0.8453, 0.1689, 0.2226], ["H", 0.3862, 0.3557, 0.2337], ["H", 0.7116, 0.7928, 0.231], ["H", 0.0811, 0.5495, 0.2109], ["H", 0.31, 0.7256, 0.8414], ["H", 0.8962, 0.0216, 0.8894], ["H", 0.3936, 0.2162, 0.8485], ["H", 0.9388, 0.6318, 0.8904]]}, "definitions": "The barrier for holes is the channel's valence edge less the insulator's, and that for electrons is the insulator's conduction edge less the channel's. By our own rule, the glass's valence edge passes over one filled level for every 20 anions, which in oxides usually puts it 0.2 to 0.7 eV under the highest, and with nitrogen can put it further. Its conduction edge passes over up to as many empty levels that are spread over fewer than ten atoms.", "run_times": ["r²SCAN and HSE06 on the channel in our DFT code, 2 runs (3 to 12 atoms): 24 to 45 s each on 16 vCPUs (AMD EPYC, Intel Xeon).", "melt, quench and vibrations of the glass with PET-MAD, 6 runs (124 atoms): 1,336 to 3,092 s each on 4 vCPUs (AMD EPYC, Intel Xeon).", "r²SCAN relaxation of the glass in our DFT code, 6 runs (124 atoms): 96 to 401 s each on 16 vCPUs (AMD EPYC, Intel Xeon).", "levels of the glass in our DFT code, once with HSE06 and twice with dielectric-dependent PBE0, 6 runs (124 atoms): 102 to 258 s each on 16 vCPUs (AMD EPYC, Intel Xeon).", "melt and quench of the film with PET-MAD, 16 runs (160 atoms): 1,714 to 3,637 s each on 4 vCPUs (AMD EPYC).", "relaxation of the sheet on the film with PET-MAD and D3, 16 runs (196 atoms): 325 to 859 s each on 4 vCPUs (AMD EPYC, Intel Xeon).", "r²SCAN+rVV10 relaxation of the stack in our DFT code, 16 runs (196 atoms): 58 to 157 s each on 16 vCPUs (AMD EPYC, Intel Xeon)."]}